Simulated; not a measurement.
{"formula": "Y2PtGe", "space_group": "P2_1/m", "property": "Bader charges", "method": {"name": "r²SCAN, with Bader's analysis of the density", "program": "our DFT code", "known_error": "In our tests on over 100 crystals, our DFT code's and VASP's mean charges of an element differed by 0.01 e in the median, and by about 0.3 e at most, in perchlorates, where our DFT code's match a calculation with all the electrons."}, "notes": ["A Bader charge is not an oxidation state: in a salt it's usually smaller, and in an alloy it also counts how the atoms share the space.", "Our own script averages the atoms' charges, and gives any maximum of the density on a bond between two like atoms of a non-metal or metalloid to those atoms.", "Electrons between the atoms, as in an electride, count as an atom's unless the density has a maximum there.", "The values leave out spin–orbit coupling."], "values": {"mean_charges_e": {"Y": 1.73, "Pt": -1.98, "Ge": -1.48}, "mean_basin_volumes_Å3": {"Y": 15.8, "Pt": 30.8, "Ge": 28.9}}, "structure": {"cell": {"a": 5.796, "b": 4.296, "c": 7.825, "beta": 110.26}, "sites": [["Y", "2e", 0.2172, 0.25, 0.4419], ["Y", "2e", 0.226, 0.25, 0.9157], ["Pt", "2e", 0.6542, 0.25, 0.2894], ["Ge", "2e", 0.6741, 0.25, 0.7937]], "relaxed_in": "r²SCAN", "starting_structure": "a calculated one from the Alexandria database"}, "ground_state": {"method": "r²SCAN", "program": "our DFT code", "energy_above_hull_meV_per_atom": 0, "magnetic_order": "none"}, "run_times": {"this_property": ["Our DFT code, r²SCAN single point with Bader charges (8 atoms, 490 k-points): 11 s on 16 vCPUs (AMD EPYC)."]}}